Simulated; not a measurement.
{"formula": "FePd4Cu", "space_group": "Cmmm", "property": "magnetic moments under pressure", "method": {"name": "r²SCAN, from cells of slightly less and more volume with the shape and atoms relaxed, at 0 K", "program": "dft", "known_error": "In our tests of r²SCAN on three strongly magnetic metals, the net moment's fall with pressure was within 12% of the measured one in two of them, but three times too small in YFe₂, and in 29 crystals whose d ln m/d ln V was 1 or more, another meta-GGA found no magnetic order in half, and typically differed by a factor of two in the rest."}, "notes": ["The remaining notes are on the crystal's structure and ground state.", "r²SCAN can give a metal moments that are too large, or that the real one lacks, and can choose the wrong order."], "values": {"log_moment_slope_with_log_volume": 0.05, "hydrostatic_bulk_modulus_GPa": 178}, "structure": {"cell": {"a": 3.944, "b": 10.829, "c": 3.933}, "sites": [["Fe", "2a", 0, 0, 0], ["Pd", "4i", 0, 0.3439, 0], ["Pd", "4j", 0, 0.1575, 0.5], ["Cu", "2c", 0.5, 0, 0.5]], "relaxed_in": "r²SCAN", "starting_structure": "a guess, made by putting other elements into another crystal's structure, and relaxing or resizing it with learned potentials"}, "ground_state": {"method": "r²SCAN", "program": "dft", "energy_above_hull_meV_per_atom": 0, "magnetic_order": "ferromagnetic"}, "notes_on_the_results": {"notes": ["With 2% less and more volume (steps of 0.02 in ln V), and the shape and atoms relaxed, in the same magnetic order, the pressure changes by +3.76 and −3.38 GPa, which is a bulk modulus of 178 GPa. Each 1% of volume changes a by 0.36%, b by 0.29% and c by 0.35%.", "The integral of the spin density's size, which is 0.82 μB per atom, changes by −0.11% when squeezed and by +0.09% when stretched, so d ln m/d ln V is 0.05. The net moment changes by 0.000 and −0.001 μB per formula unit."]}, "run_times": {"this_property": ["r²SCAN relaxation in a fixed cell, 6 runs (6 atoms, 972 k-points, spin-polarised): from 16 s to 24 s (both of those: 3 steps) on 16 vCPUs (AMD EPYC), summing to 2.0 min."]}}